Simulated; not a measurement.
{"formula": "In2Se3", "space_group": "Imm2", "property": "large polarons", "method": {"name": "r²SCAN+rVV10, by Fröhlich's model and Feynman's solution of it, from the band masses, the Born charges and the vibrations at Γ, with the response to a field in r²SCAN", "program": "dft", "known_error": "In our tests on six simple semiconductors and halides, the electrons' coupling lay within 20% of the value that follows from measurements in five (listed by Devreese, arXiv:cond-mat/0004497) and was half of it in CuCl (whose measured phonon we took from memory), and holes, edges of d or f bands and compounds of Pb, Bi or Po weren't tested."}, "notes": ["Spin–orbit coupling is left out. Where an edge is made of the levels of In or Se, other than s levels, it can change that carrier's mass severalfold, and the other values change with the mass.", "Masses are in electron masses, at the polar phonons' energy from each band edge, and α is the Fröhlich coupling. The model leaves out short-range forces, which can trap a carrier whatever its α.", "Here k is in the reciprocal vectors of the cell that is given."], "caution": "Some of these results are doubtful; see the notes after them.", "values": {"electron_frohlich_coupling": null, "electron_polaron_binding_meV": null, "electron_polaron_mass_m_e": null, "hole_frohlich_coupling": null, "hole_polaron_binding_meV": null, "hole_polaron_mass_m_e": null, "mean_longitudinal_polar_phonon_meV": null}, "structure": {"cell": {"a": 4.084, "b": 12.31, "c": 5.777}, "sites": [["In", "4d", 0, 0.1584, 0], ["Se", "2a", 0, 0, 0.2767], ["Se", "4d", 0, 0.3473, 0.2102]], "relaxed_in": "r²SCAN+rVV10", "starting_structure": "a guess, made by putting other elements into another crystal's structure, and relaxing or resizing it with learned potentials"}, "ground_state": {"method": "r²SCAN+rVV10", "program": "dft", "energy_above_hull_meV_per_atom": 14, "magnetic_order": "none"}, "notes_on_the_results": {"notes": ["A polar vibration is so soft that the coupling depends on small errors in the forces. The lowest polar one lies at 32 cm⁻¹, and its kinetic energy is 87% Se and 13% In. Adding (2.5 meV)² to the square of each vibration's energy changes the coupling by more than our limit of 8%.", "ε∞ is 7.04 and ε₀ is 12.0, and 1/ε∞ − 1/ε₀, as a mean over directions, is 0.0559. The longitudinal polar modes that screen most lie between 4 and 31 meV. One mean stands for them only roughly. Of all this, only ε∞ counts as a value.", "Electrons, at Γ: the conductivity mass is 0.13, and α uses ⟨√m⟩² = 0.13. Summed over the polar modes, α is 0.62, and with a mean phonon of 17 meV the length √(ħ/2mω) is 42.1 Å. The polaron is bound by 10.4 meV, and its mass is 0.14. None of these numbers for the electrons counts as a value, since they rest on that soft vibration.", "Holes, at the zone-boundary point k = (0, 1, 0): the conductivity mass is 0.95, and α uses ⟨√m⟩² = 1.3. Summed over the polar modes, α is 1.75, and with a mean phonon of 18 meV the length √(ħ/2mω) is 12.9 Å. The polaron is bound by 31.8 meV, and its mass is 1.7. With the band's anisotropy, the coupling is taken to add to the polaron's mass as α = 2.83 would in a round band. By direction and band, the masses run from about 0.41 to 5.6 or more, so one mass stands for them only roughly. None of these numbers for the holes counts as a value, since they rest on that soft vibration.", "With so narrow a calculated gap, ε∞ and a light band's mass can be far off, and the polarons' values with them.", "The remaining notes are on the crystal's structure and ground state.", "The crystal lies 14 meV per atom above another structure of this formula, one built by analogy with a form of In₂S₃, in space group I4_1/amd.", "Another structure of this formula, a measured one (COD 2106380) in space group P6_1, lies 10 meV per atom below the crystal.", "At its size, the gap in r²SCAN+rVV10 is typically 20 to 40% too narrow, by our tests, and can be under half the real one."]}, "run_times": {"this_property": ["r²SCAN+rVV10 finite-difference Γ-point phonons with their ground state (5 atoms, 243 k-points): 37 s on 16 vCPUs (AMD EPYC).", "r²SCAN DFPT permittivity and Born charges with their ground state (5 atoms, 243 k-points, further k-points of its own for the field's response): 41 s on 16 vCPUs (AMD EPYC).", "r²SCAN+rVV10 single point with band energies, 2 runs (5 atoms, 144 k-points, bands at 56 k-points): 10 to 11 s each on 4 vCPUs (AMD EPYC).", "Together these used 22 vCPU-minutes."]}}